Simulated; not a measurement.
{"material": "amorphous SiO₂/largely crystalline HfO₂ with an oxide layer of 75% Sr and 25% Ga", "family": "dipole layers between amorphous silica and largely crystalline hafnia", "design": {"dopant": "Sr", "codopant": "Ga", "share": 25}, "added_cations_1e14_per_cm2": {"Ga": 1.81, "Sr": 5.44}, "method": "Learned potentials made this structure. NEP89 quenched the two films, and PET-MAD relaxed them, and then, with every mass set to 25 u, melted the middle of the stack at 5000 K, held it at 3200 K for 4.5 ps, cooled it to 1400 K in 9 ps and then to 100 K, and relaxed it. r²SCAN at 500 eV (PAW, Γ point, dipole correction) then relaxed it for up to 12 steps, towards 0.12 eV/Å. Atoms tagged 0 stayed where the potentials put them, and those tagged 2 moved as one body. The undoped stacks' and crystalline oxides' values were calculated beforehand in the DFT code, with the same PAW files. A threshold shift is the vacuum step of a blank, which is the same stack with a layer of HfO₂, less this stack's.", "check_against_measurements": "This method missed its check: for six elements, differences between mean shifts were 0.32 V off, where 0.25 was allowed and predicting no change gives 0.44. That supports a large change's direction, and not its size. The other quantities are unchecked. No measured shift was compared for Ga. Measured with Sr alone, in other stacks: the most negative of five caps of unknown dose (Kirsch et al., Applied Physics Letters, 2008), whose shifts were 0.25 to 0.6 V in size (Sivasubramani et al., VLSI Symposium 2007).", "limits": "There is no silicon channel, gate metal or fixed charge, and the layer was put at the interface by hand. The potentials have no explicit long-range electrostatics. PET-MAD's energies favour large dipoles more than r²SCAN's do, so it probably exaggerates differences between layers. The slab's free faces can set its gap. The melt's height is fixed by an assumed volume for each oxide, which the added thickness mostly repeats.", "note": "This is one small glass. Its step scatters from glass to glass by 0.6 to 1.2 V, depending on the layer, so only the mean of many is a prediction. A state's shares are as the DFT code divides it among the atoms, and another division would give other shares.", "zero_of_the_shifts": "The blank only adds HfO₂ to HfO₂, which should shift nothing, yet its vacuum step lies 0.26 ± 0.05 V from that of the stack with no layer, for an unknown cause. So the zero of these shifts is unsure by about that much, and those from the blank were mostly more negative than the measured ones.", "threshold_shift_of_all_cells_V": {"mean": -0.777, "standard_error": 0.074, "cells": 128, "mean_from_the_stack_with_no_layer": -0.512}, "r2SCAN": {"vacuum_step_hafnia_less_silica_eV": -0.523, "slab_gap_eV": 4.191, "highest_filled_state_shares": {"O": 0.95, "Si": 0.0, "Hf": 0.05, "Sr": 0.0, "Ga": 0.0}, "lowest_empty_state_shares": {"O": 0.58, "Si": 0.06, "Hf": 0.05, "Sr": 0.28, "Ga": 0.03}, "threshold_shift_V": -0.842, "largest_force_left_eV_per_angstrom": 0.075, "dopants": {"Ga": {"effective_coordination_number": 3.98, "oxygen_bond_angstrom": 1.844, "share_of_its_oxygens_on_Si": 0.29, "share_of_its_oxygens_on_Hf": 0.57}, "Sr": {"effective_coordination_number": 5.21, "oxygen_bond_angstrom": 2.523, "share_of_its_oxygens_on_Si": 0.52, "share_of_its_oxygens_on_Hf": 0.43}}, "Si_O_Si_bridges": 43, "oxygens_on_one_Si": 10, "O_O_bonds": 0}, "structure_from_the_learned_potentials": {"cell_angstrom": [10.5, 10.5, 29.0], "elements": "O O O O O Si Si O Si Si Si Si O O O O O O Si O O O Si O Si Si O Si Si O O O O O O Si O O O O Si O O O O Si Si Si O O O Si Si Si O O O O O O O Si O O O Si O O Si Si O O Hf O O O Hf Hf O O O O Hf O O Hf O O Hf O Hf O O O Hf O O O O O Hf Hf O O O O O O O Hf O O O O O O O Hf Hf Hf Hf O O O O O Hf O O Hf Hf O O Hf Hf O O Hf Hf O Hf Hf O O O Sr Sr Sr O Sr O O O O O Sr Ga Ga Sr O O", "tags": "00011101110100101100001110110011101000110001010010101100001001111000111112211211212111211122221112222112222221121112112221112222221211211211122111111111111111111", "positions_angstrom": [[0.65, 7.372, 8.647], [7.923, 1.244, 8.875], [8.606, 9.774, 5.862], [2.027, 3.174, 13.081], [2.951, 9.77, 10.687], [7.888, 6.686, 10.047], [7.054, 9.508, 6.305], [6.574, 3.006, 10.2], [7.964, 2.821, 9.244], [5.647, 1.881, 11.103], [3.577, 5.791, 7.237], [3.019, 8.438, 11.578], [9.646, 9.429, 8.17], [1.666, 3.479, 5.31], [9.142, 7.665, 10.151], [0.365, 2.667, 7.408], [1.89, 5.726, 13.48], [2.552, 7.199, 10.651], [6.63, 6.561, 7.04], [2.725, 1.775, 6.932], [2.504, 6.864, 6.638], [7.392, 6.573, 8.485], [1.68, 7.312, 14.035], [0.096, 7.529, 14.182], [7.981, 9.5, 15.985], [6.426, 0.661, 8.613], [5.668, 0.605, 10.05], [9.297, 4.095, 11.369], [10.016, 9.482, 6.602], [9.395, 3.806, 5.538], [8.826, 3.276, 12.644], [8.248, 5.303, 10.863], [3.152, 0.922, 13.708], [0.58, 0.2, 6.419], [4.057, 2.211, 11.438], [1.262, 1.297, 7.422], [8.175, 3.65, 7.851], [7.003, 2.709, 5.611], [9.312, 3.105, 10.084], [4.814, 5.971, 10.553], [0.353, 3.848, 6.262], [1.536, 0.612, 8.85], [5.041, 6.431, 7.329], [1.553, 1.239, 11.49], [3.737, 4.37, 6.492], [5.494, 6.924, 11.695], [5.783, 1.675, 5.921], [3.136, 2.977, 5.926], [6.643, 10.105, 15.246], [4.432, 2.27, 5.193], [2.132, 8.434, 12.916], [7.929, 3.869, 6.264], [3.239, 5.808, 10.198], [1.584, 0.084, 10.361], [6.676, 9.743, 7.878], [6.801, 7.912, 6.135], [5.627, 1.62, 7.555], [6.175, 0.134, 5.479], [6.808, 7.463, 10.957], [0.434, 5.36, 6.878], [0.163, 8.031, 6.185], [10.231, 8.506, 9.364], [0.382, 9.491, 10.484], [0.228, 4.775, 11.66], [4.568, 8.238, 12.046], [0.928, 6.899, 7.091], [2.892, 5.455, 8.669], [7.207, 5.324, 6.153], [2.789, 1.821, 12.441], [1.666, 4.583, 12.347], [2.708, 4.63, 11.13], [5.724, 6.263, 13.125], [10.298, 2.531, 18.379], [1.528, 0.1, 21.794], [10.272, 8.205, 23.804], [7.883, 9.395, 17.657], [6.703, 7.828, 18.535], [3.275, 1.516, 22.277], [8.515, 1.427, 18.231], [10.277, 1.21, 20.128], [6.777, 0.147, 23.748], [5.133, 1.234, 18.052], [10.273, 6.765, 22.28], [8.535, 5.168, 14.904], [7.184, 2.72, 15.504], [8.518, 5.219, 19.65], [5.024, 7.88, 21.99], [6.769, 9.238, 19.948], [1.455, 10.32, 19.611], [3.269, 1.22, 20.002], [5.025, 9.353, 23.379], [8.536, 5.351, 21.794], [3.274, 0.147, 23.75], [8.521, 7.877, 21.992], [3.36, 2.532, 18.293], [10.276, 2.871, 16.279], [8.49, 6.828, 18.39], [6.771, 8.206, 23.807], [5.024, 2.631, 21.987], [6.776, 5.396, 23.749], [5.025, 4.102, 23.377], [1.596, 5.003, 19.746], [10.105, 9.231, 19.477], [10.277, 5.396, 23.754], [3.275, 5.398, 23.752], [3.275, 8.207, 23.804], [8.536, 0.1, 21.794], [1.527, 5.35, 21.795], [10.277, 0.145, 23.752], [0.054, 7.496, 18.306], [6.832, 3.989, 19.93], [8.525, 2.628, 21.992], [3.371, 6.519, 20.181], [1.643, 8.862, 18.048], [1.829, 6.322, 18.233], [1.524, 7.878, 21.993], [3.094, 2.471, 16.334], [3.346, 7.776, 18.566], [3.273, 6.767, 22.279], [6.772, 6.767, 22.28], [1.525, 9.352, 23.379], [5.072, 6.521, 18.134], [6.724, 6.509, 20.157], [10.193, 3.99, 19.811], [5.029, 0.104, 21.794], [10.277, 2.956, 23.801], [8.525, 9.351, 23.379], [6.773, 2.957, 23.803], [1.528, 2.628, 21.99], [1.527, 4.102, 23.379], [8.485, 10.442, 19.601], [3.277, 2.956, 23.803], [1.363, 1.123, 18.087], [5.053, 5.111, 19.662], [6.774, 1.518, 22.278], [10.404, 6.476, 20.083], [3.27, 9.223, 19.96], [8.528, 4.102, 23.378], [4.989, 10.412, 19.625], [6.722, 1.286, 20.105], [6.762, 2.581, 18.472], [10.276, 1.515, 22.277], [5.026, 5.352, 21.793], [3.356, 3.975, 19.914], [7.827, 7.888, 15.568], [8.32, 1.113, 13.703], [5.062, 1.474, 15.282], [6.834, 4.214, 13.419], [4.962, 8.995, 18.035], [5.194, 7.982, 14.77], [9.327, 10.234, 15.482], [10.405, 6.463, 16.64], [2.742, 7.356, 15.253], [5.079, 3.742, 18.081], [6.304, 1.746, 12.562], [1.732, 4.793, 16.041], [8.634, 3.735, 16.028], [9.287, 6.791, 15.241], [1.275, 0.835, 15.625], [1.571, 3.669, 18.201], [8.368, 3.969, 17.912]]}, "structure_after_r2SCAN": {"cell_angstrom": [10.5, 10.5, 29.0], "elements": "O O O O O Si Si O Si Si Si Si O O O O O O Si O O O Si O Si Si O Si Si O O O O O O Si O O O O Si O O O O Si Si Si O O O Si Si Si O O O O O O O Si O O O Si O O Si Si O O Hf O O O Hf Hf O O O O Hf O O Hf O O Hf O Hf O O O Hf O O O O O Hf Hf O O O O O O O Hf O O O O O O O Hf Hf Hf Hf O O O O O Hf O O Hf Hf O O Hf Hf O O Hf Hf O Hf Hf O O O Sr Sr Sr O Sr O O O O O Sr Ga Ga Sr O O", "tags": "00011101110100101100001110110011101000110001010010101100001001111000111112211211212111211122221112222112222221121112112221112222221211211211122111111111111111111", "positions_angstrom": [[0.65, 7.372, 8.647], [7.923, 1.244, 8.875], [8.606, 9.774, 5.862], [2.011, 3.255, 13.0], [2.966, 9.876, 10.674], [7.852, 6.718, 10.047], [7.054, 9.508, 6.305], [6.516, 3.021, 10.125], [7.937, 2.83, 9.235], [5.548, 1.938, 11.019], [3.577, 5.791, 7.237], [3.041, 8.522, 11.536], [9.646, 9.429, 8.17], [1.666, 3.479, 5.31], [9.122, 7.682, 10.159], [0.365, 2.667, 7.408], [1.923, 5.834, 13.347], [2.589, 7.301, 10.573], [6.63, 6.561, 7.04], [2.725, 1.775, 6.932], [2.504, 6.864, 6.638], [7.392, 6.573, 8.485], [1.673, 7.408, 13.937], [0.079, 7.597, 13.989], [8.078, 9.509, 15.617], [6.426, 0.661, 8.613], [5.646, 0.611, 10.035], [9.152, 4.121, 11.408], [10.016, 9.482, 6.602], [9.395, 3.806, 5.538], [8.603, 3.25, 12.612], [8.155, 5.336, 10.864], [3.14, 0.938, 13.478], [0.58, 0.2, 6.419], [3.956, 2.316, 11.247], [1.262, 1.297, 7.422], [8.175, 3.65, 7.851], [7.003, 2.709, 5.611], [9.252, 3.143, 10.111], [4.762, 5.934, 10.631], [0.353, 3.848, 6.262], [1.536, 0.612, 8.85], [5.041, 6.431, 7.329], [1.448, 1.32, 11.419], [3.737, 4.37, 6.492], [5.479, 6.954, 11.697], [5.783, 1.675, 5.921], [3.136, 2.977, 5.926], [6.76, 10.095, 14.838], [4.432, 2.27, 5.193], [2.109, 8.547, 12.832], [7.929, 3.869, 6.264], [3.204, 5.86, 10.187], [1.56, 0.109, 10.356], [6.676, 9.743, 7.878], [6.801, 7.912, 6.135], [5.627, 1.62, 7.555], [6.175, 0.134, 5.479], [6.749, 7.525, 10.899], [0.434, 5.36, 6.878], [0.163, 8.031, 6.185], [10.227, 8.499, 9.362], [0.395, 9.48, 10.472], [0.06, 4.795, 11.801], [4.569, 8.281, 12.02], [0.928, 6.899, 7.091], [2.892, 5.455, 8.669], [7.207, 5.324, 6.153], [2.735, 1.909, 12.298], [1.573, 4.658, 12.29], [2.501, 4.69, 10.999], [5.749, 6.319, 13.125], [10.418, 2.557, 18.017], [1.671, 0.109, 21.322], [10.415, 8.215, 23.332], [7.994, 9.479, 17.268], [6.845, 7.829, 18.078], [3.418, 1.526, 21.806], [8.674, 1.445, 17.782], [10.418, 1.22, 19.676], [6.92, 0.156, 23.277], [5.234, 1.241, 17.568], [10.416, 6.774, 21.809], [8.482, 5.153, 14.623], [7.169, 2.732, 15.602], [8.657, 5.227, 19.204], [5.167, 7.889, 21.518], [6.866, 9.229, 19.494], [1.578, 10.311, 19.149], [3.413, 1.224, 19.557], [5.168, 9.362, 22.907], [8.678, 5.361, 21.323], [3.417, 0.157, 23.278], [8.664, 7.887, 21.521], [3.484, 2.547, 17.89], [10.416, 2.85, 15.836], [8.631, 6.875, 17.971], [6.914, 8.215, 23.335], [5.167, 2.64, 21.515], [6.919, 5.405, 23.278], [5.168, 4.112, 22.906], [1.738, 5.021, 19.308], [10.225, 9.244, 19.011], [10.42, 5.406, 23.282], [3.418, 5.407, 23.28], [3.418, 8.217, 23.333], [8.678, 0.109, 21.323], [1.67, 5.359, 21.323], [10.42, 0.155, 23.28], [0.197, 7.486, 17.865], [6.97, 4.011, 19.378], [8.668, 2.638, 21.52], [3.529, 6.542, 19.694], [1.749, 8.87, 17.584], [1.973, 6.317, 17.774], [1.667, 7.887, 21.522], [3.2, 2.528, 15.926], [3.463, 7.779, 18.059], [3.416, 6.777, 21.807], [6.915, 6.776, 21.809], [1.668, 9.362, 22.908], [5.217, 6.532, 17.613], [6.839, 6.515, 19.683], [10.341, 4.004, 19.454], [5.172, 0.113, 21.322], [10.419, 2.965, 23.33], [8.668, 9.361, 22.908], [6.916, 2.966, 23.331], [1.67, 2.638, 21.518], [1.67, 4.111, 22.907], [8.593, 10.465, 19.145], [3.42, 2.965, 23.332], [1.497, 1.125, 17.653], [5.194, 5.122, 19.178], [6.917, 1.528, 21.807], [10.566, 6.497, 19.625], [3.417, 9.229, 19.446], [8.671, 4.111, 22.907], [5.135, 10.421, 19.146], [6.844, 1.288, 19.593], [6.894, 2.605, 17.873], [10.419, 1.524, 21.806], [5.169, 5.362, 21.321], [3.5, 3.988, 19.476], [7.863, 7.868, 15.35], [8.279, 0.946, 13.265], [5.084, 1.356, 14.994], [6.615, 4.174, 13.499], [5.095, 9.007, 17.484], [5.235, 7.993, 14.809], [9.4, 10.224, 15.048], [10.486, 6.297, 16.282], [2.758, 7.47, 15.132], [5.17, 3.769, 17.607], [6.13, 1.805, 12.509], [1.843, 4.676, 15.677], [8.791, 3.701, 15.672], [9.293, 6.735, 14.985], [1.281, 0.816, 15.255], [1.685, 3.653, 17.815], [8.648, 3.985, 17.53]]}, "run_times": ["melt and quench of 2 cells with the learned potential PET-MAD, 64 runs (161 atoms): 2,079 to 7,228 s each on 4 vCPUs (AMD EPYC, Intel Xeon).", "r²SCAN relaxation, 128 runs (161 atoms): 100 to 903 s each on 16 vCPUs (AMD EPYC, Intel Xeon).", "HSE06 single point, 4 runs (161 atoms): 386 to 603 s each on 16 vCPUs (AMD EPYC)."]}